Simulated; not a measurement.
{"material": "amorphous SiO₂/largely crystalline HfO₂ with an oxide layer of 50% Al and 50% Na", "family": "dipole layers between amorphous silica and largely crystalline hafnia", "design": {"dopant": "Na", "codopant": "Al", "share": 50}, "added_cations_1e14_per_cm2": {"Al": 3.63, "Na": 3.63}, "method": "Learned potentials made this structure. NEP89 quenched the two films, and PET-MAD relaxed them, and then, with every mass set to 25 u, melted the middle of the stack at 5000 K, held it at 3200 K for 4.5 ps, cooled it to 1400 K in 9 ps and then to 100 K, and relaxed it. r²SCAN at 500 eV (PAW, Γ point, dipole correction) then relaxed it for up to 12 steps, towards 0.12 eV/Å. Atoms tagged 0 stayed where the potentials put them, and those tagged 2 moved as one body. The undoped stacks' and crystalline oxides' values were calculated beforehand in the DFT code, with the same PAW files. A threshold shift is the vacuum step of a blank, which is the same stack with a layer of HfO₂, less this stack's.", "check_against_measurements": "This method missed its check: for six elements, differences between mean shifts were 0.32 V off, where 0.25 was allowed and predicting no change gives 0.44. That supports a large change's direction, and not its size. The other quantities are unchecked. Measured with Al alone, in other stacks: +40 mV for each 10¹⁴/cm² (Suarez-Segovia et al., IEEE Electron Device Letters), and +0.12 V for 0.56 nm of its oxide (Zheng et al., IEEE Transactions on Electron Devices, 2022). No measured shift was compared for Na.", "limits": "There is no silicon channel, gate metal or fixed charge, and the layer was put at the interface by hand. The potentials have no explicit long-range electrostatics. PET-MAD's energies favour large dipoles more than r²SCAN's do, so it probably exaggerates differences between layers. The slab's free faces can set its gap. The melt's height is fixed by an assumed volume for each oxide, which the added thickness mostly repeats.", "note": "This is one small glass. Its step scatters from glass to glass by 0.6 to 1.2 V, depending on the layer, so only the mean of many is a prediction. A state's shares are as the DFT code divides it among the atoms, and another division would give other shares.", "zero_of_the_shifts": "The blank only adds HfO₂ to HfO₂, which should shift nothing, yet its vacuum step lies 0.26 ± 0.05 V from that of the stack with no layer, for an unknown cause. So the zero of these shifts is unsure by about that much, and those from the blank were mostly more negative than the measured ones.", "threshold_shift_of_all_cells_V": {"mean": -0.811, "standard_error": 0.077, "cells": 125, "mean_from_the_stack_with_no_layer": -0.545}, "r2SCAN": {"vacuum_step_hafnia_less_silica_eV": -1.81, "slab_gap_eV": 2.787, "highest_filled_state_shares": {"O": 0.93, "Si": 0.06, "Hf": 0.0, "Al": 0.0, "Na": 0.01}, "lowest_empty_state_shares": {"O": 0.39, "Si": 0.0, "Hf": 0.61, "Al": 0.0, "Na": 0.0}, "threshold_shift_V": 0.191, "largest_force_left_eV_per_angstrom": 0.069, "dopants": {"Al": {"effective_coordination_number": 3.92, "oxygen_bond_angstrom": 1.771, "share_of_its_oxygens_on_Si": 0.71, "share_of_its_oxygens_on_Hf": 0.29}, "Na": {"effective_coordination_number": 3.64, "oxygen_bond_angstrom": 2.412, "share_of_its_oxygens_on_Si": 0.88, "share_of_its_oxygens_on_Hf": 0.31}}, "Si_O_Si_bridges": 39, "oxygens_on_one_Si": 18, "O_O_bonds": 0}, "structure_from_the_learned_potentials": {"cell_angstrom": [10.5, 10.5, 29.0], "elements": "O O O O O O Si Si O Si Si O Si Si O O O Si O O O O O Si O Si O O O O O O Si O O Si Si Si O Si O O O O Si O O O Si O O Si Si Si O Si O O O Si O Si O O O Si O O O Si O O O Hf O Hf O O Hf O O O O O Hf Hf O O O O O O Hf O Hf O O O O Hf O O O O O O Hf Hf Hf Hf O O Hf O O O Hf Hf O O O Hf O O O Hf Hf Hf O Hf O O O Hf Hf O O Hf O O O O O Hf O O Al Al O O Na Na Na Na O O O Al O Al", "tags": "0100101101011100000011111000011001011101100101010000111000100011111111112112211222121222121121121111222111121211222221222121222221211211121121111111111111111111", "positions_angstrom": [[6.141, 8.973, 7.685], [2.687, 2.918, 13.761], [9.391, 1.949, 9.445], [10.166, 5.298, 6.639], [1.275, 7.687, 10.057], [6.963, 2.756, 8.798], [8.376, 3.22, 9.598], [3.0, 9.771, 13.112], [1.742, 6.793, 5.867], [4.574, 8.74, 10.817], [8.683, 5.002, 7.245], [8.821, 0.378, 11.538], [9.196, 6.5, 15.852], [3.423, 2.489, 17.394], [5.403, 3.307, 6.84], [3.148, 7.397, 8.044], [1.824, 9.548, 8.368], [3.17, 6.574, 6.639], [3.683, 3.306, 8.818], [4.172, 9.455, 9.435], [5.968, 7.941, 13.511], [7.634, 6.069, 15.373], [9.592, 6.384, 10.474], [2.812, 4.005, 10.136], [5.135, 7.312, 10.45], [0.199, 6.823, 6.39], [8.494, 9.266, 6.961], [4.538, 7.1, 5.911], [6.724, 8.22, 5.39], [2.608, 2.746, 11.092], [2.363, 5.337, 14.922], [7.877, 6.436, 7.024], [0.592, 8.653, 8.955], [1.491, 4.942, 9.889], [10.077, 9.801, 9.439], [9.056, 0.418, 9.958], [0.682, 6.24, 10.598], [5.891, 9.487, 13.137], [7.638, 0.006, 9.2], [7.442, 4.476, 12.182], [4.506, 10.124, 13.803], [3.407, 5.007, 6.891], [8.854, 4.558, 8.819], [0.775, 6.317, 12.227], [5.357, 8.448, 6.328], [8.479, 5.47, 12.838], [4.016, 9.436, 6.67], [2.473, 0.64, 12.488], [8.147, 7.855, 6.179], [7.968, 3.675, 6.56], [6.979, 1.038, 6.852], [7.304, 10.127, 7.673], [1.891, 2.188, 12.478], [5.211, 5.727, 10.302], [5.698, 9.705, 11.501], [4.506, 4.257, 7.807], [0.11, 7.644, 7.792], [5.345, 5.358, 8.72], [7.244, 10.29, 13.515], [3.329, 9.028, 8.119], [9.567, 7.525, 5.411], [6.842, 2.643, 7.188], [8.046, 3.34, 11.162], [6.658, 3.811, 13.434], [3.388, 8.682, 11.914], [8.734, 9.87, 12.832], [3.843, 5.058, 10.852], [1.948, 8.951, 13.975], [6.422, 5.234, 11.175], [2.244, 3.723, 15.077], [8.806, 8.37, 12.314], [0.365, 2.397, 12.574], [10.418, 3.552, 23.608], [3.364, 9.481, 17.675], [4.792, 8.356, 18.773], [10.416, 10.242, 22.083], [5.167, 9.124, 21.795], [6.812, 5.154, 19.94], [5.241, 6.577, 19.522], [5.166, 6.402, 21.596], [5.167, 3.873, 21.786], [6.914, 3.553, 23.605], [5.165, 5.508, 17.808], [8.666, 9.128, 21.79], [5.33, 1.122, 19.461], [6.916, 4.991, 22.076], [10.419, 6.358, 23.548], [10.414, 1.109, 23.56], [7.093, 2.318, 19.198], [1.666, 9.123, 21.791], [0.046, 5.06, 19.782], [3.44, 5.648, 19.989], [1.666, 7.65, 23.18], [3.53, 3.603, 16.197], [3.556, 5.978, 16.427], [8.667, 3.878, 21.794], [0.998, 3.116, 15.923], [9.84, 10.161, 13.97], [8.574, 4.586, 18.126], [6.825, 9.061, 18.042], [5.174, 1.152, 21.599], [8.666, 6.405, 21.593], [3.413, 8.798, 23.61], [6.917, 10.384, 19.983], [6.514, 8.448, 16.26], [2.06, 8.236, 18.717], [6.619, 3.965, 18.106], [1.666, 2.404, 23.184], [8.734, 6.257, 19.311], [5.166, 7.652, 23.183], [0.596, 8.902, 16.35], [2.157, 2.849, 18.381], [10.419, 4.989, 22.077], [3.417, 6.356, 23.552], [1.671, 6.4, 21.594], [10.415, 8.8, 23.607], [3.416, 10.237, 22.082], [0.033, 9.025, 18.148], [6.916, 6.359, 23.551], [6.917, 8.801, 23.608], [8.668, 1.157, 21.599], [1.453, 1.283, 19.463], [1.668, 3.87, 21.79], [10.274, 7.572, 19.58], [3.418, 3.55, 23.607], [3.417, 4.988, 22.077], [8.666, 7.655, 23.178], [5.168, 2.405, 23.181], [3.419, 1.108, 23.551], [8.684, 1.068, 19.451], [1.662, 1.15, 21.602], [1.799, 5.496, 17.692], [5.452, 0.039, 17.802], [6.917, 10.243, 22.084], [0.233, 4.076, 17.614], [10.386, 10.463, 20.004], [7.154, 7.551, 19.324], [8.667, 2.404, 23.185], [3.426, 0.358, 19.797], [10.162, 2.304, 18.788], [6.921, 1.11, 23.559], [1.49, 0.025, 18.025], [4.74, 2.761, 18.367], [1.612, 6.461, 19.481], [9.823, 7.36, 14.623], [9.998, 5.139, 16.107], [9.48, 6.752, 12.264], [6.546, 4.62, 14.964], [9.062, 7.276, 17.341], [3.518, 7.93, 16.395], [5.411, 1.239, 15.409], [2.69, 6.698, 13.146], [5.552, 1.22, 10.153], [9.848, 2.019, 14.396], [5.183, 5.826, 15.117], [8.662, 10.116, 18.023], [6.622, 3.435, 16.221], [0.32, 8.854, 14.668], [3.448, 1.018, 16.77], [6.278, 7.251, 15.061]]}, "structure_after_r2SCAN": {"cell_angstrom": [10.5, 10.5, 29.0], "elements": "O O O O O O Si Si O Si Si O Si Si O O O Si O O O O O Si O Si O O O O O O Si O O Si Si Si O Si O O O O Si O O O Si O O Si Si Si O Si O O O Si O Si O O O Si O O O Si O O O Hf O Hf O O Hf O O O O O Hf Hf O O O O O O Hf O Hf O O O O Hf O O O O O O Hf Hf Hf Hf O O Hf O O O Hf Hf O O O Hf O O O Hf Hf Hf O Hf O O O Hf Hf O O Hf O O O O O Hf O O Al Al O O Na Na Na Na O O O Al O Al", "tags": "0100101101011100000011111000011001011101100101010000111000100011111111112112211222121222121121121111222111121211222221222121222221211211121121111111111111111111", "positions_angstrom": [[6.141, 8.973, 7.685], [2.828, 2.812, 13.732], [9.391, 1.949, 9.445], [10.166, 5.298, 6.639], [1.267, 7.704, 10.073], [6.963, 2.756, 8.798], [8.377, 3.216, 9.585], [3.074, 9.707, 13.099], [1.742, 6.793, 5.867], [4.599, 8.703, 10.788], [8.683, 5.002, 7.245], [8.841, 0.325, 11.547], [9.339, 6.383, 15.859], [3.674, 2.335, 17.363], [5.403, 3.307, 6.84], [3.148, 7.397, 8.044], [1.824, 9.548, 8.368], [3.17, 6.574, 6.639], [3.683, 3.306, 8.818], [4.172, 9.455, 9.435], [6.048, 7.827, 13.515], [7.784, 5.936, 15.398], [9.664, 6.271, 10.576], [2.878, 3.98, 10.165], [5.119, 7.27, 10.411], [0.199, 6.823, 6.39], [8.494, 9.266, 6.961], [4.538, 7.1, 5.911], [6.724, 8.22, 5.39], [2.619, 2.705, 11.08], [2.552, 5.215, 14.935], [7.877, 6.436, 7.024], [0.592, 8.653, 8.955], [1.61, 4.988, 9.945], [10.077, 9.801, 9.439], [9.061, 0.415, 9.961], [0.756, 6.244, 10.657], [5.953, 9.368, 13.123], [7.638, 0.006, 9.2], [7.497, 4.452, 12.173], [4.582, 10.015, 13.796], [3.407, 5.007, 6.891], [8.854, 4.558, 8.819], [0.888, 6.354, 12.285], [5.357, 8.448, 6.328], [8.57, 5.365, 12.895], [4.016, 9.436, 6.67], [2.591, 0.573, 12.441], [8.147, 7.855, 6.179], [7.968, 3.675, 6.56], [6.979, 1.038, 6.852], [7.304, 10.127, 7.673], [1.976, 2.105, 12.472], [5.28, 5.691, 10.312], [5.759, 9.614, 11.493], [4.506, 4.257, 7.807], [0.11, 7.644, 7.792], [5.345, 5.358, 8.72], [7.29, 10.191, 13.523], [3.329, 9.028, 8.119], [9.567, 7.525, 5.411], [6.842, 2.643, 7.188], [8.047, 3.303, 11.149], [6.663, 3.76, 13.38], [3.436, 8.617, 11.906], [8.785, 9.8, 12.831], [3.982, 4.934, 10.921], [2.018, 8.916, 13.978], [6.553, 5.308, 11.163], [2.435, 3.601, 15.066], [8.868, 8.298, 12.329], [0.452, 2.272, 12.638], [10.676, 3.414, 23.597], [3.642, 9.329, 17.665], [5.052, 8.198, 18.759], [10.675, 10.104, 22.071], [5.425, 8.986, 21.784], [7.051, 4.993, 19.92], [5.49, 6.419, 19.51], [5.424, 6.264, 21.585], [5.426, 3.734, 21.775], [7.173, 3.415, 23.594], [5.39, 5.355, 17.798], [8.925, 8.989, 21.778], [5.597, 0.965, 19.433], [7.175, 4.853, 22.065], [10.677, 6.22, 23.536], [10.673, 0.971, 23.548], [7.347, 2.162, 19.155], [1.924, 8.984, 21.78], [0.293, 4.916, 19.779], [3.689, 5.501, 19.988], [1.924, 7.512, 23.168], [3.742, 3.448, 16.161], [3.756, 5.848, 16.428], [8.926, 3.739, 21.782], [1.194, 2.998, 15.927], [9.884, 10.068, 13.99], [8.814, 4.424, 18.13], [7.101, 8.889, 18.027], [5.432, 1.013, 21.587], [8.925, 6.266, 21.582], [3.672, 8.66, 23.598], [7.181, 10.238, 19.979], [6.717, 8.328, 16.242], [2.311, 8.084, 18.696], [6.852, 3.812, 18.076], [1.925, 2.265, 23.173], [8.961, 6.113, 19.289], [5.424, 7.513, 23.171], [0.687, 8.725, 16.319], [2.422, 2.682, 18.365], [10.677, 4.851, 22.065], [3.675, 6.217, 23.54], [1.929, 6.261, 21.582], [10.673, 8.661, 23.595], [3.675, 10.098, 22.07], [0.281, 8.89, 18.143], [7.174, 6.221, 23.539], [7.175, 8.662, 23.597], [8.926, 1.019, 21.587], [1.718, 1.114, 19.428], [1.927, 3.732, 21.778], [10.518, 7.41, 19.542], [3.676, 3.412, 23.595], [3.676, 4.85, 22.065], [8.924, 7.516, 23.167], [5.426, 2.267, 23.169], [3.677, 0.97, 23.54], [8.941, 0.931, 19.436], [1.921, 1.012, 21.59], [2.042, 5.344, 17.703], [5.726, -0.12, 17.796], [7.175, 10.104, 22.072], [0.454, 3.953, 17.617], [10.646, 10.318, 19.994], [7.389, 7.407, 19.361], [8.925, 2.266, 23.174], [3.679, 0.205, 19.78], [10.414, 2.146, 18.761], [7.179, 0.972, 23.547], [1.743, -0.133, 17.981], [4.995, 2.601, 18.333], [1.861, 6.317, 19.475], [9.898, 7.249, 14.592], [10.228, 5.081, 16.144], [9.57, 6.678, 12.367], [6.705, 4.502, 14.943], [9.164, 7.151, 17.35], [3.743, 7.802, 16.368], [5.657, 1.11, 15.348], [2.866, 6.597, 13.149], [5.671, 1.185, 10.256], [10.085, 1.844, 14.518], [5.352, 5.706, 15.121], [8.915, 9.982, 18.021], [6.858, 3.302, 16.185], [0.394, 8.751, 14.636], [3.712, 0.86, 16.753], [6.436, 7.137, 15.052]]}, "run_times": ["melt and quench of 2 cells with the learned potential PET-MAD, 64 runs (160 atoms): 2,497 to 6,176 s each on 4 vCPUs (AMD EPYC, Intel Xeon).", "r²SCAN relaxation, 125 runs (160 atoms): 102 to 936 s each on 16 vCPUs (AMD EPYC, Intel Xeon).", "HSE06 single point, 4 runs (160 atoms): 386 to 855 s each on 16 vCPUs (AMD EPYC, Intel Xeon)."]}